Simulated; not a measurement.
{"formula": "CsCoPO4", "space_group": "P2_1/c", "property": "magnetic ordering temperature, exchange couplings and magnons", "method": {"name": "r²SCAN+U (U = 2.3 eV on Co) fit to collinear orders' energies, with a classical Monte Carlo", "program": "The DFT code and UppASD 6.0.2", "known_error": "On oxides and fluorides with a U it was mostly too low, and came within a quarter of the measured ordering temperature for 7 of 9 in our first test but only 1 of 11 in a second, where it gave 0.1 to 2 times the measured one, and it was far too high for a ferromagnetic iodide."}, "notes": ["These values belong to the calculated collinear order, which may well not be the real one, and another order would have others.", "The couplings are from the energies of collinear orders, with the relaxed crystal held. 23 runs were made, in cells of up to 112 atoms. The k-meshes have 6 to 12 points.", "The model leaves out anisotropy, which can hold a collinear order against a small gain.", "The Curie–Weiss temperature is much rougher than an ordering temperature, and can have the wrong sign where couplings compete.", "A coupling's neighbours are the number of such pairs that an atom of its first site has, on average.", "With the same couplings, quantum spins S would have mean-field and Curie–Weiss temperatures (S + 1)/S times as large as these classical ones.", "With a U the couplings and magnons may still be too strong. Classical spins order too low, which can hide that in the temperature.", "An element's sites are numbered as they come in the structure.", "The remaining notes are on the crystal's structure and ground state.", "In our tests on oxides, the gap in r²SCAN with a U missed measured ones by 0.5 eV on average, and was about as often too wide as too narrow.", "r²SCAN+U can choose the wrong magnetic order, or give one to a crystal that really has none."], "caution": "Some of these results are doubtful; see the notes after them.", "structure": {"cell": {"a": 9.29, "b": 5.476, "c": 18.521, "beta": 90.3}, "sites": [["Cs", "4e", 0.1894, 0.2115, 0.2502], ["Cs", "4e", 0.292, 0.2434, 0.4964], ["Co", "4e", 0.084, 0.747, 0.5884], ["Co", "4e", 0.4102, 0.7077, 0.3325], ["P", "4e", 0.0828, 0.7517, 0.4033], ["P", "4e", 0.407, 0.7092, 0.1541], ["O", "4e", -0.0123, 0.5491, 0.8677], ["O", "4e", 0.0414, 0.503, 0.3692], ["O", "4e", 0.0557, 0.7476, 0.4843], ["O", "4e", 0.2422, 0.6927, 0.8887], ["O", "4e", 0.2913, 0.6988, 0.6008], ["O", "4e", 0.3489, 0.7317, 0.2316], ["O", "4e", 0.4405, 0.0604, 0.6366], ["O", "4e", 0.4559, 0.1349, 0.8555]], "relaxed_in": "r²SCAN+U (U = 2.3 eV on Co)", "starting_structure": "a measured one from the Crystallography Open Database"}, "values": {"curie_temperature_K": null, "mean_field_temperature_K": null, "curie_weiss_temperature_K": -7.7, "model_keeps_the_order": false, "magnon_bandwidth_meV": null, "mean_spins_with_what_they_induce_μB": {"Co1": 3.0, "Co2": 3.0}, "chief_couplings": [{"pair": "Co2–Co2", "distance_Å": 4.44, "neighbours": 2, "spins": "half opposed", "J_meV": -0.17}, {"pair": "Co2–Co2", "distance_Å": 5.48, "neighbours": 2, "spins": "parallel", "J_meV": 0.01}, {"pair": "Co2–Co2", "distance_Å": 7.17, "neighbours": 1, "spins": "half opposed", "J_meV": 0.0}, {"pair": "Co1–Co1", "distance_Å": 4.52, "neighbours": 1, "spins": "opposed", "J_meV": -0.51}, {"pair": "Co1–Co1", "distance_Å": 4.56, "neighbours": 1, "spins": "opposed", "J_meV": -0.82}, {"pair": "Co1–Co1", "distance_Å": 5.48, "neighbours": 2, "spins": "parallel", "J_meV": -0.55}, {"pair": "Co1–Co1", "distance_Å": 6.77, "neighbours": 2, "spins": "opposed", "J_meV": 0.0}, {"pair": "Co1–Co2", "distance_Å": 5.43, "neighbours": 2, "spins": "half opposed", "J_meV": 0.06}, {"pair": "Co1–Co2", "distance_Å": 5.51, "neighbours": 1, "spins": "75% opposed", "J_meV": -0.3}, {"pair": "Co1–Co2", "distance_Å": 5.64, "neighbours": 1, "spins": "25% opposed", "J_meV": -0.18}, {"pair": "Co1–Co2", "distance_Å": 5.68, "neighbours": 1, "spins": "75% opposed", "J_meV": -0.02}, {"pair": "Co1–Co2", "distance_Å": 5.75, "neighbours": 1, "spins": "75% opposed", "J_meV": -0.24}, {"pair": "Co1–Co2", "distance_Å": 7.54, "neighbours": 1, "spins": "25% opposed", "J_meV": 0.0}, {"pair": "Co1–Co2", "distance_Å": 7.71, "neighbours": 1, "spins": "25% opposed", "J_meV": 0.0}]}, "ground_state": {"method": "r²SCAN+U", "program": "dft", "energy_above_hull_meV_per_atom": 0, "magnetic_order": "ferrimagnetic", "kind_of_order_is_decided_in_this_method": false}, "notes_on_the_results": {"notes": ["They are fitted to E = −Σ J e·e over pairs of unit vectors, so a positive J favours parallel spins. There are 16 couplings, out to 7.7 Å, which take in those of longer bonds. Of the couplings, 1 is too small to tell from none, and taken as none. The fit misses the energies by 0.00 meV per spin, where those energies span 1.4 meV per spin. One of the orders lies 0.28 meV per spin below the calculated order.", "All of one atom's couplings add up to: Co1 +0.44, Co2 +0.21 meV. In such a sum each counts as positive where it favours this order. In the model, parallel spins lie 1.2 meV per spin above this order, with the structure held.", "Cooled in UppASD, the model ends in a spiral or canted state, 0.47 meV per spin below this order. That gain is 74.1% of the cooled state's energy. In that state the Co1–Co1 pairs at 5.48 Å that are parallel in this order have a mean cosine of −0.17, and the Co1–Co2 pairs at 5.64 Å that are parallel in this order have a mean cosine of −0.96.", "In a classical Monte Carlo (UppASD) the cooled state orders at 1.9 K, against 5.8 K in mean field. Since that state isn't the collinear order that was calculated, neither of its temperatures is given as a value. In a ferrimagnet the Curie–Weiss temperature describes only the susceptibility far above the transition, and says little about the transition itself.", "The remaining notes are on the crystal's structure and ground state.", "The magnetic order is undecided, since the lowest states are too close to rank with confidence.", "The gap depends on the order: in r²SCAN+U and on the same k-points, another state, with opposed spins and no net moment, has a gap that is 0.08 eV wider."]}, "run_times": {"this_property": ["r²SCAN+U single point, 23 runs (spin-polarised): from 18 s (56 atoms, 12 k-points) to 2.2 min (112 atoms, 8 k-points) on 16 vCPUs, summing to 19 min.", "UppASD, classical Heisenberg Monte Carlo temperature scan with the model's ground state (8 spins and 54 couplings per cell, supercells of some thousands of spins): 52 s on 16 vCPUs (AMD EPYC).", "Together these used 5.2 vCPU-hours."]}}